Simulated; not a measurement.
{"formula": "Sn2P3O10", "space_group": "P2_1/m", "property": "phonon spectrum", "method": {"name": "harmonic phonons by finite displacements in r²SCAN", "program": "Our DFT code for the forces and phonopy 4.13 for the dynamical matrices, with our own scripts for the force constants, their interpolation and the sums", "known_error": "In our tests of r²SCAN, 11 of 136 crystals with a measured structure had an imaginary mode, and in 7 crystals whose lowest mode was at 20i to 73i cm⁻¹, VASP's lay within 9 cm⁻¹ of it. Those tests had phonopy's usual interpolation, and not this one, which hasn't been tested against measurement. It's least sure for the softest sound waves, which it can make too stiff or too soft, above all in layers, chains or molecules."}, "notes": ["The force constants are from frozen waves at 8 distinct wavevectors, on a superlattice that is at least 10 Å across.", "The electrons are smeared by 0.15 eV, which weakens any anomaly that comes from the Fermi surface.", "The zone's boundary is listed only where a wave doubles the cell.", "In a metal an imaginary mode can depend on the functional: in our test on a compound without moments, one of about 70i cm⁻¹ in r²SCAN was a real 75 in PBEsol.", "The k-points can move a metal's low modes far: in our tests a denser mesh raised one by half in one metal, and made a large imaginary one real in another.", "A negative frequency is an imaginary one.", "Wavevectors q are in the reciprocal axes of the conventional cell.", "The values leave out spin–orbit coupling."], "caution": "Some of these results are doubtful; see the notes after them.", "values": {"has_imaginary_modes": true, "most_imaginary_frequency_cm-1": -272, "most_imaginary_at": "Γ", "highest_frequency_cm-1": 1176, "optical_frequencies_at_gamma_cm-1": [-272, -83, -24, 36, 56, 69, 77, 83, 90, 94, 97, 98, 109, 111, 118, 120, 136, 138, 145, 158, 160, 162, 174, 187, 187, 206, 211, 212, 214, 216, 218, 236, 240, 290, 298, 304, 311, 315, 330, 346, 347, 351, 357, 408, 413, 414, 420, 450, 450, 450, 461, 499, 501, 501, 503, 530, 533, 543, 554, 557, 571, 585, 596, 705, 705, 729, 730, 911, 924, 952, 978, 1019, 1022, 1034, 1043, 1075, 1083, 1085, 1090, 1104, 1112, 1116, 1119, 1122, 1141, 1156, 1167], "frequencies_at_zone_boundary_cm-1": {"q = (0, 0, 1/2)": [-261, -81, -31, 37, 44, 44, 49, 61, 64, 70, 80, 83, 87, 100, 103, 110, 119, 120, 130, 137, 140, 140, 143, 154, 172, 176, 183, 190, 203, 203, 211, 213, 219, 231, 231, 237, 289, 290, 293, 303, 305, 326, 350, 350, 352, 355, 408, 414, 417, 423, 456, 456, 471, 475, 495, 498, 502, 505, 516, 521, 543, 548, 558, 572, 584, 595, 695, 697, 740, 741, 901, 914, 970, 971, 1003, 1035, 1039, 1039, 1069, 1082, 1085, 1090, 1101, 1108, 1118, 1118, 1121, 1144, 1162, 1167], "q = (1/2, 0, 0)": [-186, -60, -52, -28, -27, 57, 59, 62, 64, 83, 83, 95, 98, 103, 112, 114, 118, 125, 128, 136, 138, 142, 148, 159, 167, 168, 184, 186, 202, 210, 211, 212, 216, 227, 237, 249, 275, 280, 299, 301, 304, 334, 344, 345, 358, 359, 414, 415, 418, 419, 439, 449, 450, 452, 492, 496, 500, 505, 539, 541, 545, 548, 554, 564, 579, 594, 711, 712, 732, 733, 915, 918, 963, 966, 1008, 1012, 1038, 1057, 1072, 1072, 1086, 1090, 1109, 1110, 1114, 1117, 1118, 1144, 1150, 1175], "q = (1/2, 0, 1/2)": [-172, -73, -45, 25, 34, 60, 61, 63, 69, 79, 79, 94, 110, 113, 118, 122, 124, 135, 139, 140, 148, 148, 149, 154, 158, 163, 171, 191, 192, 194, 211, 212, 220, 234, 235, 241, 274, 275, 301, 301, 317, 330, 343, 345, 352, 357, 406, 416, 422, 425, 444, 450, 471, 475, 490, 490, 491, 502, 521, 525, 546, 549, 558, 568, 585, 586, 705, 707, 741, 741, 918, 926, 952, 973, 1006, 1023, 1028, 1044, 1069, 1083, 1089, 1093, 1106, 1107, 1116, 1117, 1120, 1146, 1150, 1176], "q = (0, 1/2, 1/2)": [-130, -130, 33, 33, 54, 54, 61, 61, 64, 64, 83, 83, 89, 89, 103, 103, 113, 113, 141, 141, 147, 147, 148, 148, 160, 160, 184, 184, 196, 196, 218, 218, 224, 224, 235, 235, 288, 288, 305, 305, 318, 318, 348, 348, 351, 351, 413, 413, 419, 419, 457, 457, 474, 474, 499, 499, 503, 503, 517, 517, 544, 544, 566, 566, 591, 591, 696, 696, 740, 740, 908, 908, 971, 971, 1017, 1017, 1037, 1037, 1081, 1081, 1089, 1089, 1104, 1104, 1118, 1118, 1143, 1143, 1162, 1162], "q = (0, 1/2, 0)": [-126, -126, 32, 32, 47, 47, 55, 55, 71, 71, 79, 79, 96, 96, 101, 101, 112, 112, 124, 124, 132, 132, 149, 149, 168, 168, 183, 183, 204, 204, 221, 221, 223, 223, 237, 237, 296, 296, 306, 306, 323, 323, 348, 348, 353, 353, 412, 412, 416, 416, 450, 450, 455, 455, 500, 500, 504, 504, 532, 532, 547, 547, 565, 565, 591, 591, 705, 705, 730, 730, 922, 922, 965, 965, 1023, 1023, 1031, 1031, 1083, 1083, 1088, 1088, 1108, 1108, 1119, 1119, 1139, 1139, 1162, 1162], "q = (1/2, 1/2, 0)": [-105, -105, -17, -17, 57, 57, 71, 71, 75, 75, 95, 95, 105, 105, 109, 109, 114, 114, 127, 127, 138, 138, 156, 156, 161, 161, 183, 183, 206, 206, 214, 214, 224, 224, 236, 236, 276, 276, 303, 303, 322, 322, 345, 345, 357, 357, 413, 413, 421, 421, 445, 445, 450, 450, 495, 495, 503, 503, 542, 542, 544, 544, 562, 562, 587, 587, 712, 712, 733, 733, 920, 920, 964, 964, 1012, 1012, 1046, 1046, 1075, 1075, 1087, 1087, 1109, 1109, 1116, 1116, 1138, 1138, 1163, 1163], "q = (1/2, 1/2, 1/2)": [-86, -86, -25, -25, 56, 56, 71, 71, 76, 76, 91, 91, 104, 104, 113, 113, 126, 126, 140, 140, 144, 144, 151, 151, 169, 169, 175, 175, 199, 199, 212, 212, 218, 218, 235, 235, 275, 275, 303, 303, 328, 328, 345, 345, 350, 350, 412, 412, 422, 422, 448, 448, 472, 472, 490, 490, 499, 499, 523, 523, 547, 547, 565, 565, 585, 585, 706, 706, 741, 741, 925, 925, 965, 965, 1016, 1016, 1030, 1030, 1082, 1082, 1089, 1089, 1106, 1106, 1117, 1117, 1140, 1140, 1163, 1163]}, "dispersion_cm-1": {"(ζ, 0, 0)": {"ζ = 0": [-272, -83, -24, 0, 0, 0, 36, 56, 69, 77, 83, 90, 94, 97, 98, 109, 111, 118, 120, 136, 138, 145, 158, 160, 162, 174, 187, 187, 206, 211, 212, 214, 215, 218, 236, 240, 290, 298, 304, 311, 315, 330, 346, 347, 351, 357, 408, 413, 414, 420, 450, 450, 451, 461, 499, 501, 501, 503, 530, 533, 543, 555, 557, 571, 585, 596, 705, 705, 729, 730, 911, 924, 952, 978, 1019, 1022, 1034, 1043, 1075, 1083, 1085, 1090, 1104, 1112, 1116, 1119, 1122, 1141, 1156, 1167], "ζ = 1/4*": [-218, -71, -39, 28, 39, 45, 57, 61, 76, 77, 83, 88, 92, 100, 105, 107, 113, 121, 122, 133, 142, 146, 149, 157, 168, 172, 183, 186, 201, 208, 213, 216, 217, 226, 237, 242, 283, 291, 303, 304, 306, 331, 345, 348, 352, 360, 412, 412, 416, 418, 446, 450, 451, 456, 494, 498, 499, 505, 535, 540, 543, 549, 556, 568, 581, 595, 708, 709, 731, 731, 914, 922, 960, 971, 1015, 1019, 1033, 1049, 1077, 1082, 1084, 1086, 1108, 1111, 1114, 1118, 1120, 1141, 1152, 1170], "ζ = 1/2": [-186, -60, -52, -28, -27, 57, 59, 62, 64, 83, 83, 95, 98, 103, 112, 114, 118, 125, 128, 136, 138, 142, 148, 159, 167, 168, 184, 186, 202, 210, 211, 212, 216, 227, 237, 249, 275, 280, 299, 301, 304, 334, 344, 345, 358, 359, 414, 415, 418, 419, 439, 449, 450, 452, 492, 496, 500, 505, 539, 541, 545, 548, 554, 564, 579, 594, 711, 712, 732, 733, 915, 918, 963, 966, 1008, 1012, 1038, 1057, 1072, 1072, 1086, 1090, 1109, 1110, 1114, 1117, 1118, 1144, 1150, 1175]}, "(0, ζ, 0)": {"ζ = 0": [-272, -83, -24, 0, 0, 0, 36, 56, 69, 77, 83, 90, 94, 97, 98, 109, 111, 118, 120, 136, 138, 145, 158, 160, 162, 174, 187, 187, 206, 211, 212, 214, 215, 218, 236, 240, 290, 298, 304, 311, 315, 330, 346, 347, 351, 357, 408, 413, 414, 420, 450, 450, 451, 461, 499, 501, 501, 503, 530, 533, 543, 555, 557, 571, 585, 596, 705, 705, 729, 730, 911, 924, 952, 978, 1019, 1022, 1034, 1043, 1075, 1083, 1085, 1090, 1104, 1112, 1116, 1119, 1122, 1141, 1156, 1167], "ζ = 1/4*": [-225, -68, -17, 25, 27, 39, 52, 59, 65, 75, 77, 78, 89, 98, 100, 103, 111, 116, 124, 134, 135, 147, 151, 154, 162, 175, 177, 190, 202, 207, 214, 218, 220, 228, 231, 240, 292, 298, 305, 308, 318, 328, 346, 349, 350, 357, 409, 413, 414, 419, 450, 450, 452, 459, 499, 500, 502, 504, 530, 533, 544, 551, 560, 569, 587, 595, 705, 705, 729, 730, 916, 924, 955, 975, 1021, 1023, 1032, 1038, 1078, 1084, 1085, 1091, 1105, 1111, 1116, 1121, 1128, 1142, 1158, 1166], "ζ = 1/2": [-126, -126, 32, 32, 47, 47, 55, 55, 71, 71, 79, 79, 96, 96, 101, 101, 112, 112, 124, 124, 132, 132, 149, 149, 168, 168, 183, 183, 204, 204, 221, 221, 223, 223, 237, 237, 296, 296, 306, 306, 323, 323, 348, 348, 353, 353, 412, 412, 416, 416, 450, 450, 455, 455, 500, 500, 504, 504, 532, 532, 547, 547, 565, 565, 591, 591, 705, 705, 730, 730, 922, 922, 965, 965, 1023, 1023, 1031, 1031, 1083, 1083, 1088, 1088, 1108, 1108, 1119, 1119, 1139, 1139, 1162, 1162]}, "(0, 0, ζ)": {"ζ = 0": [-272, -83, -24, 0, 0, 0, 36, 56, 69, 77, 83, 90, 94, 97, 98, 109, 111, 118, 120, 136, 138, 145, 158, 160, 162, 174, 187, 187, 206, 211, 212, 214, 215, 218, 236, 240, 290, 298, 304, 311, 315, 330, 346, 347, 351, 357, 408, 413, 414, 420, 450, 450, 451, 461, 499, 501, 501, 503, 530, 533, 543, 555, 557, 571, 585, 596, 705, 705, 729, 730, 911, 924, 952, 978, 1019, 1022, 1034, 1043, 1075, 1083, 1085, 1090, 1104, 1112, 1116, 1119, 1122, 1141, 1156, 1167], "ζ = 1/4*": [-264, -82, -32, 26, 28, 38, 50, 53, 65, 72, 82, 87, 89, 97, 107, 110, 115, 118, 119, 136, 140, 144, 151, 153, 169, 175, 187, 188, 205, 207, 211, 213, 219, 222, 236, 237, 288, 296, 303, 305, 308, 329, 346, 348, 351, 358, 409, 415, 416, 421, 452, 453, 462, 463, 497, 499, 502, 504, 524, 528, 543, 551, 557, 571, 585, 596, 699, 700, 735, 736, 906, 920, 959, 976, 1009, 1029, 1037, 1042, 1073, 1082, 1086, 1090, 1102, 1110, 1117, 1119, 1122, 1143, 1158, 1167], "ζ = 1/2": [-261, -81, -31, 37, 44, 44, 49, 61, 64, 70, 80, 83, 87, 100, 103, 110, 119, 120, 130, 137, 140, 140, 143, 154, 172, 176, 183, 190, 203, 203, 211, 213, 219, 231, 231, 237, 289, 290, 293, 303, 305, 326, 350, 350, 352, 355, 408, 414, 417, 423, 456, 456, 471, 475, 495, 498, 502, 505, 516, 521, 543, 548, 558, 572, 584, 595, 695, 697, 740, 741, 901, 914, 970, 971, 1003, 1035, 1039, 1039, 1069, 1082, 1085, 1090, 1101, 1108, 1118, 1118, 1121, 1144, 1162, 1167]}}, "density_of_states": {"bin_width_cm-1": 100, "percent_of_modes": [12, 17, 11, 9, 12, 11, 0, 4, 0, 4, 9, 9], "percent_imaginary": 3.4}, "mean_frequency_cm-1": null, "zero_point_energy_meV_per_atom": null, "vibrational_entropy_J_per_K_mol_atoms": null, "isochoric_heat_capacity_J_per_K_mol_atoms": null}, "structure": {"cell": {"a": 5.062, "b": 9.355, "c": 9.284, "beta": 102.98}, "sites": [["Sn", "4f", 0.0477, 0.0401, 0.3451], ["P", "2e", 0.2522, 0.25, 0.8571], ["P", "2e", 0.4509, 0.25, 0.187], ["P", "2e", 0.5017, 0.25, 0.5941], ["O", "2e", 0.2176, 0.25, 0.491], ["O", "2e", 0.4498, 0.25, 0.0147], ["O", "2e", 0.4752, 0.25, 0.7629], ["O", "2e", 0.7552, 0.25, 0.2592], ["O", "4f", 0.0923, 0.1133, 0.8339], ["O", "4f", 0.3085, 0.1139, 0.217], ["O", "4f", 0.3545, 0.6139, 0.4267]], "relaxed_in": "r²SCAN", "starting_structure": "a calculated one from the Materials Project"}, "ground_state": {"method": "r²SCAN", "program": "our DFT code", "energy_above_hull_meV_per_atom": 103, "magnetic_order": "none", "kind_of_order_is_decided_in_this_method": false}, "notes_on_the_results": {"notes": ["For the interpolation, each force constant is shared among its pair's periodic images, with weights that fall as the seventh power of their distance, and the shares are then adjusted to meet Born and Huang's conditions of rotational invariance and zero stress. That leaves the modes at the superlattice's own wavevectors as they were calculated.", "The imaginary modes weren't calculated again with more k-points, although too few can make one where the bands are steep.", "There are imaginary modes at 8 of the 8 wavevectors that were calculated. The lowest calculated mode is 272i cm⁻¹ at Γ. It has 89% of its kinetic energy on O. O moves furthest. So the crystal, as calculated, would distort at 0 K.", "The sums over the modes don't count as values, since they need every mode to be real. With every imaginary mode, which is 3.4% of all, taken as a real one of the same size, the sums over the zone give a mean frequency of 468 cm⁻¹, a zero-point energy of 87.0 meV per atom, and at 298 K an entropy of 20.2 and a heat capacity of 16.7 J/(K·mol of atoms). The lowest gap in the spectrum runs from 249 to 274 cm⁻¹.", "It's calculated as a metal, without LO–TO splitting, so if the real crystal has a gap, the top of each band of modes may be too low.", "The dispersion's lines are in the reciprocal axes of the conventional cell, and run from Γ up to the wave that doubles the primitive cell. A point with * is interpolated, which is least sure for the lowest branches, and can make a real mode imaginary, or an imaginary one real.", "The remaining notes are on the crystal's structure and ground state.", "Learned potentials relaxed some other structures of this formula and put them higher, and DFT didn't calculate them, so one may still be lower.", "The ground state's Fermi level lies about 0.6 eV above a gap of about 0.4 eV, with 2 electrons between them for every 30 atoms, and about 0.4 eV below a gap of about 2.6 eV, with 2 holes between them for every 30 atoms."]}, "run_times": {"this_property": ["Our DFT code, r²SCAN single point, 223 runs: from 16 s (30 atoms, 96 k-points) to 2.8 min (60 atoms, 48 k-points) on 16 vCPUs, summing to 4.4 h.", "phonopy, phonon spectrum and thermal properties from given force constants (30 atoms): 3 s on 4 vCPUs (AMD EPYC).", "phonopy, phonon spectrum and thermal properties from given force constants (30 atoms): 7 s on 1 vCPU (Intel Xeon).", "phonopy, phonon density of states from given force constants (30 atoms): 1 s on 1 vCPU (Intel Xeon).", "phonopy, phonon dispersion from given force constants (30 atoms): 1 s on 1 vCPU (Intel Xeon).", "Together these used 71 vCPU-hours."]}}